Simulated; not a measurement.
{"formula": "ZnIn2Se2S2", "space_group": "P1", "property": "relaxed structure and formation energy", "method": {"name": "r²SCAN+rVV10", "program": "dft", "known_error": "On compounds with a large volume per atom in our tests, it missed measured formation enthalpies by 0.06 eV per atom and volumes by 1.7% on average. Its competing phases and elements may have used one too. Put on one zero, their energies agreed within 0.13 meV per atom in nine of ten, but about one magnetic run in fifty ended in another state."}, "notes": ["A learned potential took the relaxation's first steps, and DFT finished it. No distortion of lower symmetry was looked for, except any that an order of spins or orbitals brings, so the crystal may be unstable against one.", "The hull is built from a list of measured and predicted phases of these elements, in the same method. Most of those were relaxed by a learned potential and then loosely by DFT, which in a few left the potential's cell as it was.", "A label such as In1 counts that element's sites, in the structure's order.", "The formation energy is relative to hcp Zn, fcc In, trigonal Se and orthorhombic S₈.", "Our list of phases has no other structure of this formula, so none was compared.", "The gap in r²SCAN+rVV10 is typically 20 to 30% too narrow, by our tests."], "structure": {"cell": {"a": 5.554, "b": 5.603, "c": 6.878, "alpha": 113.34, "beta": 113.83, "gamma": 89.97}, "sites": [["Zn", "1a", 0, 0, 0], ["In", "1a", 0.5019, 0.4864, 0.0034], ["In", "1a", 0.7421, 0.2404, 0.5018], ["Se", "1a", 0.1322, 0.6447, 0.7328], ["Se", "1a", 0.9236, 0.8591, 0.2698], ["S", "1a", 0.3499, 0.3689, 0.2528], ["S", "1a", 0.6189, 0.0925, 0.7507]], "relaxed_in": "r²SCAN+rVV10", "before_relaxation": {"source": "a calculated one from the Open Quantum Materials Database", "space_group": "P1", "cell": {"a": 5.655, "b": 5.68, "c": 6.972, "alpha": 112.98, "beta": 113.81, "gamma": 90.03}, "sites": [["Zn", "1a", 0, 0, 0], ["In", "1a", 0.5008, 0.4848, 0.001], ["In", "1a", 0.7397, 0.2393, 0.5003], ["Se", "1a", 0.1281, 0.6418, 0.7322], ["Se", "1a", 0.9178, 0.858, 0.268], ["S", "1a", 0.3501, 0.3638, 0.2487], ["S", "1a", 0.6213, 0.0954, 0.7529]]}}, "values": {"formation_energy_eV_per_atom": -0.77, "energy_above_hull_meV_per_atom": 18, "cohesive_energy_eV_per_atom": 3.42, "band_gap_eV": 1.66, "gap_is_direct": true, "least_direct_gap_eV": 1.66, "density_g_per_cm3": 4.86, "volume_Å3_per_atom": 25.21, "magnetic_order": "none", "dimensions_of_bonding": 3, "is_polar": true, "nearest_neighbours_Å": {"Zn–S": 2.34, "Zn–Se": 2.46, "In–S": 2.48}, "neighbours": {"Zn": "2 S at 2.34 Å and 2 Se at 2.46 Å [ZnS₂Se₂ tetrahedron, angles 104 to 114°]", "In1 and In2": "2 S at 2.48 to 2.49 Å and 2 Se at 2.59 Å [InS₂Se₂ tetrahedron, angles 104 to 115°]", "Se1 and Se2": "1 Zn at 2.46 Å and 2 In at 2.59 Å", "S1 and S2": "1 Zn at 2.34 Å and 2 In at 2.48 to 2.49 Å"}, "shortest_distances_of_other_pairs_Å": {"Zn–In": 3.88, "In–In": 3.93}, "lowest_mixture_of_other_formulas": [{"formula": "ZnIn2S4", "space_group": "Fd-3m", "share_of_atoms": 0.5, "formation_energy_eV_per_atom": -0.838, "structure_is_from": "the Materials Project"}, {"formula": "ZnIn2Se4", "space_group": "I-4", "share_of_atoms": 0.5, "formation_energy_eV_per_atom": -0.737, "structure_is_from": "the Materials Project"}], "energy_above_that_mixture_meV_per_atom": 18}, "notes_on_the_results": {"notes": ["Through its 2 Se and 2 S, Zn shares corners with 8 In. Through its 2 Se and 2 S, each In shares corners with 4 Zn and 4 In (In–S/Se–In 102 to 105°).", "No moments survive from a start with parallel spins.", "The band gap is direct, at Γ."]}, "run_times": {"relaxation_and_ground_state": ["The learned potential PET-MAD, first guess at the structure, which DFT may not use (7 atoms): 17 s on 4 vCPUs (AMD EPYC).", "r²SCAN+rVV10 single point (7 atoms, 4×4×4 k-mesh, spin-polarised): 22 s on 4 vCPUs (AMD EPYC).", "r²SCAN+rVV10 single point (7 atoms, 294 k-points): 14 s on 16 vCPUs (AMD EPYC).", "r²SCAN+rVV10 relaxation (7 atoms, 4×4×4 k-mesh, 6 steps): 14 s on 16 vCPUs (AMD EPYC).", "r²SCAN+rVV10 single point with band energies (7 atoms, 4×4×4 k-mesh, bands at 202 k-points): 17 s on 16 vCPUs (AMD EPYC).", "r²SCAN+rVV10 single point with band energies (7 atoms, 4×4×4 k-mesh, bands at 7 k-points): 13 s on 4 vCPUs (AMD EPYC).", "Together these used 15 vCPU-minutes."]}}